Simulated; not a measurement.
{"formula": "Ga2GeO5", "space_group": "Pnnm", "property": "shifts of the vibrations at Γ with pressure", "method": {"name": "harmonic modes at Γ, from force constants by perturbation theory in r²SCAN, in cells with 2% less and more volume, with the shape and atoms relaxed", "program": "The DFT code, with our own scripts for the modes and their slopes", "known_error": "In our tests on 14 insulators without moments, half of 62 measured slopes, all under 10 cm⁻¹ per GPa, were met within 0.4, and nine in ten within 1.1."}, "notes": ["A Grüneisen parameter is −d ln ν/d ln V, and a slope is that times the frequency over the bulk modulus, both at zero pressure and 0 K.", "Under 50 cm⁻¹ neither a Grüneisen parameter nor a slope counts as a value, since a small error in the forces can change them much.", "In our tests, two codes' Grüneisen parameters differed by up to 0.15 for lines above 170 cm⁻¹, and mostly by up to 0.4 for those from 90 to 150, and none under 90 was compared. For a line near 90 cm⁻¹ that pressure softens fast, they were −5.9 and −4.4.", "Polar modes are taken at their transverse frequencies.", "The remaining notes are on the crystal's structure and ground state.", "The gap in r²SCAN is typically 20 to 30% too narrow, by our tests."], "caution": "Some of these results are doubtful; see the notes after them.", "values": {"highest_mode_slope_cm-1_per_GPa": 5.6, "highest_mode_gruneisen_parameter": 0.78, "least_gruneisen_parameter_of_modes_from_50_cm-1": -4.7, "modes": [{"frequency_cm-1": 24, "symmetry": "B3g", "allowed_in": "Raman", "gruneisen_parameter": null, "slope_cm-1_per_GPa": null, "kinetic_energy_and_motion": "O 80%, Ge 16%"}, {"frequency_cm-1": 91, "symmetry": "B2g", "allowed_in": "Raman", "gruneisen_parameter": 9.4, "slope_cm-1_per_GPa": 6.4, "kinetic_energy_and_motion": "Ga 83%"}, {"frequency_cm-1": 103, "symmetry": "B1u", "allowed_in": "infrared", "gruneisen_parameter": -4.7, "slope_cm-1_per_GPa": -3.6, "kinetic_energy_and_motion": "O 74%, Ga 24%"}, {"frequency_cm-1": 104, "symmetry": "B3g", "allowed_in": "Raman", "gruneisen_parameter": 9.0, "slope_cm-1_per_GPa": 7.0, "kinetic_energy_and_motion": "Ga 99%"}, {"frequency_cm-1": 116, "symmetry": "B2u", "allowed_in": "infrared", "gruneisen_parameter": 3.4, "slope_cm-1_per_GPa": 3.0, "kinetic_energy_and_motion": "Ga 73%"}, {"frequency_cm-1": 118, "symmetry": "B2g", "allowed_in": "Raman", "gruneisen_parameter": 1.5, "slope_cm-1_per_GPa": 1.3, "kinetic_energy_and_motion": "Ga 50%, Ge 27%, O 23%"}, {"frequency_cm-1": 123, "symmetry": "B3u", "allowed_in": "infrared", "gruneisen_parameter": 3.9, "slope_cm-1_per_GPa": 3.6, "kinetic_energy_and_motion": "Ga 73%"}, {"frequency_cm-1": 124, "symmetry": "Au", "allowed_in": "neither Raman nor infrared", "gruneisen_parameter": -0.6, "slope_cm-1_per_GPa": -0.5, "kinetic_energy_and_motion": "Ga 57%, O 22%, Ge 21%"}, {"frequency_cm-1": 127, "symmetry": "B3g", "allowed_in": "Raman", "gruneisen_parameter": 0.3, "slope_cm-1_per_GPa": 0.3, "kinetic_energy_and_motion": "Ga 40%, O 34%, Ge 26%"}, {"frequency_cm-1": 140, "symmetry": "Au", "allowed_in": "neither Raman nor infrared", "gruneisen_parameter": 0.8, "slope_cm-1_per_GPa": 0.9, "kinetic_energy_and_motion": "Ga 70%, O 20%"}, {"frequency_cm-1": 148, "symmetry": "B3u", "allowed_in": "infrared", "gruneisen_parameter": 0.7, "slope_cm-1_per_GPa": 0.7, "kinetic_energy_and_motion": "Ga 61%, Ge 25%"}, {"frequency_cm-1": 153, "symmetry": "B2u", "allowed_in": "infrared", "gruneisen_parameter": 0.3, "slope_cm-1_per_GPa": 0.3, "kinetic_energy_and_motion": "Ga 47%, Ge 27%, O 25%"}, {"frequency_cm-1": 166, "symmetry": "Ag", "allowed_in": "Raman", "gruneisen_parameter": 0.9, "slope_cm-1_per_GPa": 1.1, "kinetic_energy_and_motion": "Ge 49%, Ga 26%, O 25%"}, {"frequency_cm-1": 174, "symmetry": "B2g", "allowed_in": "Raman", "gruneisen_parameter": 0.41, "slope_cm-1_per_GPa": 0.5, "kinetic_energy_and_motion": "Ga 82%, O 18%"}, {"frequency_cm-1": 177, "symmetry": "B3g", "allowed_in": "Raman", "gruneisen_parameter": -0.02, "slope_cm-1_per_GPa": 0.0, "kinetic_energy_and_motion": "Ga 82%, O 15%"}, {"frequency_cm-1": 180, "symmetry": "B1g", "allowed_in": "Raman", "gruneisen_parameter": 0.05, "slope_cm-1_per_GPa": 0.1, "kinetic_energy_and_motion": "Ge 38%, O 32%, Ga 30%"}, {"frequency_cm-1": 181, "symmetry": "B2g", "allowed_in": "Raman", "gruneisen_parameter": -0.61, "slope_cm-1_per_GPa": -0.8, "kinetic_energy_and_motion": "O 93%"}, {"frequency_cm-1": 183, "symmetry": "B1u", "allowed_in": "infrared", "gruneisen_parameter": 0.08, "slope_cm-1_per_GPa": 0.1, "kinetic_energy_and_motion": "Ga 47%, O 43%"}, {"frequency_cm-1": 188, "symmetry": "B3u", "allowed_in": "infrared", "gruneisen_parameter": 1.03, "slope_cm-1_per_GPa": 1.5, "kinetic_energy_and_motion": "O 57%, Ga 30%"}, {"frequency_cm-1": 194, "symmetry": "B2u", "allowed_in": "infrared", "gruneisen_parameter": 1.71, "slope_cm-1_per_GPa": 2.5, "kinetic_energy_and_motion": "Ga 56%, Ge 22%, O 21%"}, {"frequency_cm-1": 196, "symmetry": "Ag", "allowed_in": "Raman", "gruneisen_parameter": 0.33, "slope_cm-1_per_GPa": 0.5, "kinetic_energy_and_motion": "Ge 52%, O 28%, Ga 20%"}, {"frequency_cm-1": 202, "symmetry": "Ag", "allowed_in": "Raman", "gruneisen_parameter": 1.07, "slope_cm-1_per_GPa": 1.6, "kinetic_energy_and_motion": "Ga 85%"}, {"frequency_cm-1": 212, "symmetry": "B1g", "allowed_in": "Raman", "gruneisen_parameter": 0.35, "slope_cm-1_per_GPa": 0.6, "kinetic_energy_and_motion": "O 52%, Ge 32%, Ga 16%"}, {"frequency_cm-1": 219, "symmetry": "Au", "allowed_in": "neither Raman nor infrared", "gruneisen_parameter": 0.15, "slope_cm-1_per_GPa": 0.2, "kinetic_energy_and_motion": "O 75%, Ge 16%"}, {"frequency_cm-1": 222, "symmetry": "B3u", "allowed_in": "infrared", "gruneisen_parameter": 1.26, "slope_cm-1_per_GPa": 2.1, "kinetic_energy_and_motion": "Ge 46%, Ga 33%, O 21%"}, {"frequency_cm-1": 224, "symmetry": "B1g", "allowed_in": "Raman", "gruneisen_parameter": 1.41, "slope_cm-1_per_GPa": 2.4, "kinetic_energy_and_motion": "Ga 63%, O 23%"}, {"frequency_cm-1": 247, "symmetry": "Au", "allowed_in": "neither Raman nor infrared", "gruneisen_parameter": 0.21, "slope_cm-1_per_GPa": 0.4, "kinetic_energy_and_motion": "O 88%"}, {"frequency_cm-1": 248, "symmetry": "Ag", "allowed_in": "Raman", "gruneisen_parameter": 1.41, "slope_cm-1_per_GPa": 2.6, "kinetic_energy_and_motion": "O 63%, Ge 20%, Ga 17%"}, {"frequency_cm-1": 254, "symmetry": "B2u", "allowed_in": "infrared", "gruneisen_parameter": 0.67, "slope_cm-1_per_GPa": 1.3, "kinetic_energy_and_motion": "O 82%, Ga 17%"}, {"frequency_cm-1": 254, "symmetry": "B2g", "allowed_in": "Raman", "gruneisen_parameter": 0.2, "slope_cm-1_per_GPa": 0.4, "kinetic_energy_and_motion": "O 70%, Ga 30%"}, {"frequency_cm-1": 261, "symmetry": "B1g", "allowed_in": "Raman", "gruneisen_parameter": 1.52, "slope_cm-1_per_GPa": 3.0, "kinetic_energy_and_motion": "O 41%, Ga 40%, Ge 19%"}, {"frequency_cm-1": 267, "symmetry": "B1g", "allowed_in": "Raman", "gruneisen_parameter": 0.58, "slope_cm-1_per_GPa": 1.2, "kinetic_energy_and_motion": "Ge 46%, O 44%"}, {"frequency_cm-1": 269, "symmetry": "B3g", "allowed_in": "Raman", "gruneisen_parameter": 1.16, "slope_cm-1_per_GPa": 2.3, "kinetic_energy_and_motion": "O 67%, Ga 31%"}, {"frequency_cm-1": 271, "symmetry": "B3u", "allowed_in": "infrared", "gruneisen_parameter": 0.92, "slope_cm-1_per_GPa": 1.9, "kinetic_energy_and_motion": "O 49%, Ga 46%"}, {"frequency_cm-1": 274, "symmetry": "B2u", "allowed_in": "infrared", "gruneisen_parameter": 0.94, "slope_cm-1_per_GPa": 1.9, "kinetic_energy_and_motion": "Ga 52%, O 28%, Ge 20%"}, {"frequency_cm-1": 279, "symmetry": "B1u", "allowed_in": "infrared", "gruneisen_parameter": 0.81, "slope_cm-1_per_GPa": 1.7, "kinetic_energy_and_motion": "Ga 40%, O 35%, Ge 26%"}, {"frequency_cm-1": 285, "symmetry": "Ag", "allowed_in": "Raman", "gruneisen_parameter": -0.04, "slope_cm-1_per_GPa": -0.1, "kinetic_energy_and_motion": "O 70%, Ga 25%"}, {"frequency_cm-1": 297, "symmetry": "B2u", "allowed_in": "infrared", "gruneisen_parameter": 1.34, "slope_cm-1_per_GPa": 3.0, "kinetic_energy_and_motion": "O 41%, Ga 37%, Ge 22%"}, {"frequency_cm-1": 301, "symmetry": "B2g", "allowed_in": "Raman", "gruneisen_parameter": 0.92, "slope_cm-1_per_GPa": 2.1, "kinetic_energy_and_motion": "O 40%, Ge 31%, Ga 29%"}, {"frequency_cm-1": 304, "symmetry": "B3u", "allowed_in": "infrared", "gruneisen_parameter": 0.77, "slope_cm-1_per_GPa": 1.8, "kinetic_energy_and_motion": "O 71%, Ga 28%"}, {"frequency_cm-1": 306, "symmetry": "Ag", "allowed_in": "Raman", "gruneisen_parameter": 1.15, "slope_cm-1_per_GPa": 2.6, "kinetic_energy_and_motion": "O 87%"}, {"frequency_cm-1": 314, "symmetry": "B3g", "allowed_in": "Raman", "gruneisen_parameter": 0.62, "slope_cm-1_per_GPa": 1.5, "kinetic_energy_and_motion": "O 46%, Ge 29%, Ga 25%"}, {"frequency_cm-1": 318, "symmetry": "B1g", "allowed_in": "Raman", "gruneisen_parameter": 0.93, "slope_cm-1_per_GPa": 2.2, "kinetic_energy_and_motion": "O 69%, Ga 27%"}, {"frequency_cm-1": 324, "symmetry": "B1u", "allowed_in": "infrared", "gruneisen_parameter": 0.19, "slope_cm-1_per_GPa": 0.5, "kinetic_energy_and_motion": "O 87%"}, {"frequency_cm-1": 329, "symmetry": "Au", "allowed_in": "neither Raman nor infrared", "gruneisen_parameter": 0.28, "slope_cm-1_per_GPa": 0.7, "kinetic_energy_and_motion": "O 44%, Ga 32%, Ge 24%"}, {"frequency_cm-1": 343, "symmetry": "B1g", "allowed_in": "Raman", "gruneisen_parameter": 0.35, "slope_cm-1_per_GPa": 0.9, "kinetic_energy_and_motion": "Ga 76%, O 18%"}, {"frequency_cm-1": 350, "symmetry": "B2u", "allowed_in": "infrared", "gruneisen_parameter": 0.63, "slope_cm-1_per_GPa": 1.7, "kinetic_energy_and_motion": "O 69%, Ge 22%"}, {"frequency_cm-1": 360, "symmetry": "B3u", "allowed_in": "infrared", "gruneisen_parameter": 0.75, "slope_cm-1_per_GPa": 2.0, "kinetic_energy_and_motion": "O 47%, Ga 31%, Ge 23%"}, {"frequency_cm-1": 373, "symmetry": "Ag", "allowed_in": "Raman", "gruneisen_parameter": 0.65, "slope_cm-1_per_GPa": 1.8, "kinetic_energy_and_motion": "O 46%, Ge 27%, Ga 27%"}, {"frequency_cm-1": 376, "symmetry": "B3u", "allowed_in": "infrared", "gruneisen_parameter": 0.73, "slope_cm-1_per_GPa": 2.1, "kinetic_energy_and_motion": "O 69%, Ga 24%"}, {"frequency_cm-1": 387, "symmetry": "B2u", "allowed_in": "infrared", "gruneisen_parameter": 0.93, "slope_cm-1_per_GPa": 2.7, "kinetic_energy_and_motion": "O 59%, Ga 31%"}, {"frequency_cm-1": 388, "symmetry": "B3g", "allowed_in": "Raman", "gruneisen_parameter": 0.67, "slope_cm-1_per_GPa": 1.9, "kinetic_energy_and_motion": "O 95%"}, {"frequency_cm-1": 392, "symmetry": "Ag", "allowed_in": "Raman", "gruneisen_parameter": 0.83, "slope_cm-1_per_GPa": 2.5, "kinetic_energy_and_motion": "Ga 73%, O 20%"}, {"frequency_cm-1": 394, "symmetry": "B2g", "allowed_in": "Raman", "gruneisen_parameter": 0.75, "slope_cm-1_per_GPa": 2.2, "kinetic_energy_and_motion": "O 94%"}, {"frequency_cm-1": 433, "symmetry": "B1u", "allowed_in": "infrared", "gruneisen_parameter": 1.6, "slope_cm-1_per_GPa": 5.2, "kinetic_energy_and_motion": "O 71%, Ga 18%"}, {"frequency_cm-1": 434, "symmetry": "B1g", "allowed_in": "Raman", "gruneisen_parameter": 0.78, "slope_cm-1_per_GPa": 2.5, "kinetic_energy_and_motion": "O 64%, Ga 24%"}, {"frequency_cm-1": 464, "symmetry": "Au", "allowed_in": "neither Raman nor infrared", "gruneisen_parameter": 0.77, "slope_cm-1_per_GPa": 2.7, "kinetic_energy_and_motion": "O 78%, Ga 21%"}, {"frequency_cm-1": 466, "symmetry": "B1u", "allowed_in": "infrared", "gruneisen_parameter": 0.53, "slope_cm-1_per_GPa": 1.8, "kinetic_energy_and_motion": "O 78%, Ga 20%"}, {"frequency_cm-1": 477, "symmetry": "B2g", "allowed_in": "Raman", "gruneisen_parameter": 1.8, "slope_cm-1_per_GPa": 6.5, "kinetic_energy_and_motion": "O 78%"}, {"frequency_cm-1": 481, "symmetry": "Ag", "allowed_in": "Raman", "gruneisen_parameter": 1.49, "slope_cm-1_per_GPa": 5.4, "kinetic_energy_and_motion": "O 89%"}, {"frequency_cm-1": 484, "symmetry": "B3g", "allowed_in": "Raman", "gruneisen_parameter": 1.84, "slope_cm-1_per_GPa": 6.7, "kinetic_energy_and_motion": "O 80%"}, {"frequency_cm-1": 485, "symmetry": "Au", "allowed_in": "neither Raman nor infrared", "gruneisen_parameter": 1.7, "slope_cm-1_per_GPa": 6.2, "kinetic_energy_and_motion": "O 92%"}, {"frequency_cm-1": 504, "symmetry": "B3u", "allowed_in": "infrared", "gruneisen_parameter": 2.12, "slope_cm-1_per_GPa": 8.0, "kinetic_energy_and_motion": "O 88%"}, {"frequency_cm-1": 512, "symmetry": "B2u", "allowed_in": "infrared", "gruneisen_parameter": 1.53, "slope_cm-1_per_GPa": 5.9, "kinetic_energy_and_motion": "O 85%"}, {"frequency_cm-1": 531, "symmetry": "B1g", "allowed_in": "Raman", "gruneisen_parameter": 1.52, "slope_cm-1_per_GPa": 6.0, "kinetic_energy_and_motion": "O 93%"}, {"frequency_cm-1": 553, "symmetry": "B2u", "allowed_in": "infrared", "gruneisen_parameter": 1.5, "slope_cm-1_per_GPa": 6.2, "kinetic_energy_and_motion": "O 88%"}, {"frequency_cm-1": 557, "symmetry": "Ag", "allowed_in": "Raman", "gruneisen_parameter": 1.21, "slope_cm-1_per_GPa": 5.1, "kinetic_energy_and_motion": "O 82%"}, {"frequency_cm-1": 569, "symmetry": "B3g", "allowed_in": "Raman", "gruneisen_parameter": 0.61, "slope_cm-1_per_GPa": 2.6, "kinetic_energy_and_motion": "O 95%"}, {"frequency_cm-1": 571, "symmetry": "B2g", "allowed_in": "Raman", "gruneisen_parameter": 0.65, "slope_cm-1_per_GPa": 2.8, "kinetic_energy_and_motion": "O 97%"}, {"frequency_cm-1": 575, "symmetry": "B3u", "allowed_in": "infrared", "gruneisen_parameter": 1.2, "slope_cm-1_per_GPa": 5.2, "kinetic_energy_and_motion": "O 80%"}, {"frequency_cm-1": 597, "symmetry": "Au", "allowed_in": "neither Raman nor infrared", "gruneisen_parameter": 0.61, "slope_cm-1_per_GPa": 2.7, "kinetic_energy_and_motion": "O 95%"}, {"frequency_cm-1": 610, "symmetry": "B1u", "allowed_in": "infrared", "gruneisen_parameter": 0.89, "slope_cm-1_per_GPa": 4.1, "kinetic_energy_and_motion": "O 99%"}, {"frequency_cm-1": 611, "symmetry": "B1g", "allowed_in": "Raman", "gruneisen_parameter": 1.1, "slope_cm-1_per_GPa": 5.0, "kinetic_energy_and_motion": "O 92%"}, {"frequency_cm-1": 651, "symmetry": "B2u", "allowed_in": "infrared", "gruneisen_parameter": 1.29, "slope_cm-1_per_GPa": 6.3, "kinetic_energy_and_motion": "O 88%"}, {"frequency_cm-1": 670, "symmetry": "B3u", "allowed_in": "infrared", "gruneisen_parameter": 1.15, "slope_cm-1_per_GPa": 5.8, "kinetic_energy_and_motion": "O 94%"}, {"frequency_cm-1": 700, "symmetry": "B2u", "allowed_in": "infrared", "gruneisen_parameter": 1.12, "slope_cm-1_per_GPa": 5.9, "kinetic_energy_and_motion": "O 87%; stretches Ge–O"}, {"frequency_cm-1": 701, "symmetry": "B3u", "allowed_in": "infrared", "gruneisen_parameter": 1.17, "slope_cm-1_per_GPa": 6.2, "kinetic_energy_and_motion": "O 88%; stretches Ge–O"}, {"frequency_cm-1": 743, "symmetry": "Ag", "allowed_in": "Raman", "gruneisen_parameter": 1.03, "slope_cm-1_per_GPa": 5.7, "kinetic_energy_and_motion": "O 96%"}, {"frequency_cm-1": 745, "symmetry": "B1g", "allowed_in": "Raman", "gruneisen_parameter": 1.03, "slope_cm-1_per_GPa": 5.7, "kinetic_energy_and_motion": "O 96%"}, {"frequency_cm-1": 754, "symmetry": "B3g", "allowed_in": "Raman", "gruneisen_parameter": 0.9, "slope_cm-1_per_GPa": 5.1, "kinetic_energy_and_motion": "O 87%; stretches Ge–O"}, {"frequency_cm-1": 755, "symmetry": "Au", "allowed_in": "neither Raman nor infrared", "gruneisen_parameter": 0.9, "slope_cm-1_per_GPa": 5.1, "kinetic_energy_and_motion": "O 86%; stretches Ge–O"}, {"frequency_cm-1": 755, "symmetry": "B1u", "allowed_in": "infrared", "gruneisen_parameter": 0.91, "slope_cm-1_per_GPa": 5.1, "kinetic_energy_and_motion": "O 87%; stretches Ge–O"}, {"frequency_cm-1": 755, "symmetry": "B2g", "allowed_in": "Raman", "gruneisen_parameter": 0.89, "slope_cm-1_per_GPa": 5.1, "kinetic_energy_and_motion": "O 86%; stretches Ge–O"}, {"frequency_cm-1": 782, "symmetry": "B3u", "allowed_in": "infrared", "gruneisen_parameter": 0.93, "slope_cm-1_per_GPa": 5.5, "kinetic_energy_and_motion": "O 86%; stretches Ge–O"}, {"frequency_cm-1": 796, "symmetry": "B2u", "allowed_in": "infrared", "gruneisen_parameter": 0.89, "slope_cm-1_per_GPa": 5.3, "kinetic_energy_and_motion": "O 88%; stretches Ge–O"}, {"frequency_cm-1": 801, "symmetry": "Ag", "allowed_in": "Raman", "gruneisen_parameter": 0.81, "slope_cm-1_per_GPa": 4.9, "kinetic_energy_and_motion": "O 92%; stretches Ge–O"}, {"frequency_cm-1": 815, "symmetry": "Ag", "allowed_in": "Raman", "gruneisen_parameter": 0.73, "slope_cm-1_per_GPa": 4.5, "kinetic_energy_and_motion": "O 96%; stretches Ge–O"}, {"frequency_cm-1": 820, "symmetry": "B2u", "allowed_in": "infrared", "gruneisen_parameter": 0.82, "slope_cm-1_per_GPa": 5.0, "kinetic_energy_and_motion": "O 98%; stretches Ge–O"}, {"frequency_cm-1": 824, "symmetry": "B3u", "allowed_in": "infrared", "gruneisen_parameter": 0.77, "slope_cm-1_per_GPa": 4.8, "kinetic_energy_and_motion": "O 98%; stretches Ge–O"}, {"frequency_cm-1": 826, "symmetry": "B1g", "allowed_in": "Raman", "gruneisen_parameter": 0.66, "slope_cm-1_per_GPa": 4.1, "kinetic_energy_and_motion": "O 93%; stretches Ge–O"}, {"frequency_cm-1": 846, "symmetry": "B1g", "allowed_in": "Raman", "gruneisen_parameter": 0.8, "slope_cm-1_per_GPa": 5.1, "kinetic_energy_and_motion": "O 90%; stretches Ge–O"}, {"frequency_cm-1": 933, "symmetry": "Ag", "allowed_in": "Raman", "gruneisen_parameter": 0.79, "slope_cm-1_per_GPa": 5.5, "kinetic_energy_and_motion": "O 95%; stretches Ge–O"}, {"frequency_cm-1": 947, "symmetry": "B1g", "allowed_in": "Raman", "gruneisen_parameter": 0.78, "slope_cm-1_per_GPa": 5.6, "kinetic_energy_and_motion": "O 92%; stretches Ge–O"}], "bulk_modulus_GPa": 133, "percent_change_of_axes_for_1_percent_of_volume": {"a": 0.48, "b": 0.34, "c": 0.18}}, "structure": {"cell": {"a": 8.12, "b": 8.286, "c": 5.842}, "sites": [["Ga", "4e", 0, 0, 0.2437], ["Ga", "4g", 0.1304, 0.3601, 0], ["Ge", "4g", 0.2464, 0.7511, 0], ["O", "4g", 0.0741, 0.1367, 0], ["O", "4g", 0.1003, 0.5983, 0], ["O", "4g", 0.4309, 0.638, 0], ["O", "8h", 0.229, 0.8732, 0.2439]], "relaxed_in": "r²SCAN", "starting_structure": "a calculated one from the Materials Cloud three-dimensional crystals database, as copied in the data set Massive Atomic Diversity"}, "ground_state": {"method": "r²SCAN", "program": "dft", "energy_above_hull_meV_per_atom": 14, "magnetic_order": "none"}, "notes_on_the_results": {"notes": ["The line at 24 cm⁻¹ would turn imaginary within the range of volume, so its slope holds only close to the relaxed crystal.", "In its harmonic spectrum, by frozen waves, a mode at Γ or on the zone's boundary is too soft, beside the calculation's noise, to be sure of its frequency or that it's real."]}, "run_times": {"this_property": ["r²SCAN relaxation in a fixed cell, 3 runs (32 atoms, 120 k-points): from 44 s (2 steps) to 3.4 min (5 steps) on 4 vCPUs (Intel Xeon), summing to 5.3 min.", "r²SCAN relaxation in a fixed cell, 3 runs (32 atoms, 120 k-points): from 28 s (4 steps) to 30 s (5 steps) on 16 vCPUs (AMD EPYC), summing to 86 s.", "r²SCAN DFPT Γ-point phonons with their ground state, 3 runs (32 atoms, 24 k-points): 75 to 81 s each on 16 vCPUs (AMD EPYC), summing to 3.9 min.", "Together these used 1.8 vCPU-hours."]}}